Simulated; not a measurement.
{"material": "amorphous B₃₇N₃₂H₃₁ at 2.405 g/cm³", "nominal_atomic_percent": {"B": 37.0, "H": 31.0, "N": 32.0}, "how_its_cells_were_made": "Learned potentials (NEPs) cooled 6 melts of about 128 atoms (starting temperature 3900 to 4000 K) at 8.8 to 560 K/ps, at the stated density. Of several coolings of each, the amorphous one of lowest energy was annealed by the learned potential PET-MAD. The amorphous ones were 5 from NEP89. VASP, in r²SCAN+rVV10 without spin, then relaxed each glass's atoms at 0 K. Springs hindered gas molecules from forming while it was hot, and where there is Si they also hinder any O from bonding to C or H. The density is an input. So fast a quench leaves far more dangling bonds than a real film has, and the composition may really crystallise or unmix.", "remarks": ["Some of these results are doubtful; see the notes after them."], "cells": 5, "density": {"method": "It's an input.", "g_per_cm3": 2.41}, "pressure": {"method": "The static pressure at that density, in r²SCAN+rVV10 by our DFT code.", "known_error": "It was within 1.5 GPa of VASP's in 19 films. It depends on the quench, and isn't a prediction of a deposited film's stress.", "caution": "Some of these results are doubtful; see the notes after them.", "gpa": 12.5, "notes_on_the_results": {"caution": ["At this density the quenched network is strongly compressed, so the values below aren't those of a film that is free of stress."]}}, "thermal_conductivity": {"method": "Calculated by the harmonic theory of Allen and Feldman, in r²SCAN+rVV10 without spin, by our plane-wave PAW DFT code. That relaxed each cell's atoms again at its volume, to 0.003 eV/Å, and found its force constants by perturbation theory, at 500 eV and the k-point (¼, ¼, ¼). They were interpolated to 4×4×4 wavevectors, with the long-ranged forces of the Born charges. A mode's diffusivity sums its couplings to the others by the heat flux, and we gave that sum's delta function a Gaussian's standard deviation of 2.3 to 2.4 meV, which is four spacings of the lower half of the modes. The modes have Bose–Einstein statistics, and the structure is frozen at every temperature. Anharmonicity, the long free paths of sound waves, any electrons' heat and a film's interfaces are left out.", "known_error": "It failed its check, and can read far too low. For 17 films of silicon nitride, silicon and carbon at room temperature, it gave a median 0.7 of the measured value, and 0.4 to 1.0 for eight in ten. It told them apart no better than one constant does. Hydrogenated silicon came out at a third of the measured value, and a bulk diamond-like carbon at under a tenth. Three carbon films read 0.8 to 1.5 at room temperature, and 0.4 to 0.9 at 100 K.", "numerical_tests": "In tests on ten networks' cells, more k-points moved the value at 300 K by 1% or less, and the Born charges' forces by up to 3%. Twice the atoms raised silicon's by 11%. VASP's force constants, with our own sum, agreed within about 1% in one cell.", "cautions": ["Some of these results are doubtful; see the notes after them."], "at_300_k_w_per_m_k": 1.51, "its_standard_error_over_the_cells": 0.04, "by_cell_at_300_k_w_per_m_k": {"1": 1.63, "2": 1.44, "3": 1.43, "4": 1.46, "5": 1.57}, "thermal_diffusivity_at_300_k_mm2_per_s": 0.659, "by_temperature_w_per_m_k": {"100 K": 0.43, "150 K": 0.752, "200 K": 1.05, "250 K": 1.3, "300 K": 1.51, "400 K": 1.82, "500 K": 2.04, "600 K": 2.18}, "notes_on_the_results": {"cautions": ["In every cell, halving or doubling the Gaussian changes the value at 100 K by 17 to 27%."]}}, "minimum_thermal_conductivity": {"method": "Cahill and Pohl's formula, for comparison, with the speeds of sound from Voigt's averages of VASP's r²SCAN+rVV10 elastic constants. For those a learned potential proposed how the ions follow a strain.", "known_error": "For 17 films, the value at 300 K was a median 0.75 of the measured one, and 0.55 to 1.5 for eight in ten. It told them apart no better than one constant does.", "longitudinal_and_transverse_speeds_km_per_s": [11.9, 6.85], "at_300_k_w_per_m_k": 2.0, "at_high_temperature_w_per_m_k": 4.3}, "thermodynamics": {"method": "Our harmonic sums over the same r²SCAN+rVV10 modes of our DFT code, at constant volume.", "known_error": "They weren't checked against measurements. They leave out anharmonicity, expansion, the glass transition and the configurational entropy.", "heat_capacity_j_per_g_k": {"100 K": 0.151, "150 K": 0.332, "200 K": 0.536, "250 K": 0.747, "300 K": 0.952, "400 K": 1.31, "500 K": 1.6, "600 K": 1.82}, "vibrational_entropy_at_300_k_j_per_k_and_mole_of_atoms": 5.06, "zero_point_energy_mev_per_atom": 196.0}, "vibrations": {"method": "Our sums over the same harmonic r²SCAN+rVV10 modes and Allen–Feldman diffusivities of our DFT code, with the cells pooled. A participation ratio is 1 where all atoms share a mode's energy equally.", "known_error": "They weren't checked against measurements. In four cells of various glasses, VASP's wavenumbers agreed within about 5 cm⁻¹ (root mean square). So small a cell describes the lowest band poorly, and overstates a localised mode's participation ratio.", "columns": ["per cent of the modes", "their mean diffusivity in mm²/s", "per cent of the conductivity at 300 K", "their mean participation ratio at Γ", "per cent of the infrared intensity at Γ, by the Born charges of every cell"], "by_wavenumber_per_cm": {"0 to 200": [2.6, 1.753, 20.2, 0.3, 0.2], "200 to 400": [10.9, 0.83, 34.4, 0.35, 1.7], "400 to 600": [14.2, 0.625, 25.5, 0.41, 3.4], "600 to 800": [13.9, 0.441, 12.1, 0.37, 7.1], "800 to 1000": [13.8, 0.294, 4.8, 0.31, 12.4], "1000 to 1200": [15.7, 0.203, 2.1, 0.28, 19.8], "1200 to 1400": [12.9, 0.169, 0.8, 0.2, 22.5], "1400 to 1600": [4.5, 0.138, 0.1, 0.09, 10.4], "1600 to 1800": [1.1, 0.011, 0.0, 0.02, 1.4], "1800 to 2000": [0.4, 0.018, 0.0, 0.01, 1.2], "2000 to 2200": [0.8, 0.011, 0.0, 0.01, 2.2], "2200 to 2400": [0.8, 0.008, 0.0, 0.01, 3.0], "2400 to 2600": [1.5, 0.004, 0.0, 0.01, 2.6], "2600 to 2800": [1.5, 0.004, 0.0, 0.01, 2.7], "2800 to 3000": [0.6, 0.001, 0.0, 0.01, 0.7], "3000 to 3200": [0.3, 0.004, 0.0, 0.01, 1.5], "3200 to 3400": [2.5, 0.004, 0.0, 0.01, 4.4], "3400 to 3600": [1.8, 0.002, 0.0, 0.01, 2.3], "3600 to 3800": [0.2, 0.009, 0.0, 0.01, 0.3]}}, "dielectric_response": {"method": "Perturbation theory in r²SCAN+rVV10 by our DFT code, on a shifted 2×2×2 mesh, with the ions' part from the harmonic modes at Γ. One soft mode can dominate that part in a cell, so these are medians over every cell.", "known_error": "These weren't checked against measurements, and defect levels in a quenched cell's gap can inflate them. In 16 cells the electronic constant was a median 7% above that of a method in VASP, and the static one 11%.", "electronic_dielectric_constant": 4.74, "static_dielectric_constant": 7.81, "mean_born_charges_e": {"B": 1.66, "H": -0.03, "N": -1.97}}, "notes_on_the_results": {"remarks": ["1 of the 6 melts ended with crystallites or stacked layers, and is left out."]}, "run_times": ["r²SCAN+rVV10 relaxation, perturbation theory with a field and Allen–Feldman sums in our DFT code, 5 runs (126 to 130 atoms): 459 to 509 s each on 16 vCPUs (AMD EPYC)."]}